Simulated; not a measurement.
{"formula": "Li2Pt3B", "space_group": "P4_332", "property": "sound speeds, the Debye temperature, and rough estimates of the thermal conductivity", "method": {"name": "Christoffel's equation for sound, starting from the crystal as relaxed in AM05", "program": "VASP 6.6.1", "in_general": "The elastic constants, from strained cells in the ground state's own method, give the speeds and the Debye temperature. Cahill's model gives the conductivity of a glass, and Slack's formula a rough one for the crystal, with no scattering calculated and the anharmonicity guessed from Poisson's ratio. In our test on 51 measured crystals, with r²SCAN's elastic constants, Slack's was typically off by a factor of 2.6, either way. The ground state's own program gives the stresses. Our own scripts fit the elastic constants to them, and apply the published formulas."}, "structure": {"cell": {"a": 6.748}, "sites": [["Li", "8c", 0.4459, 0.4459, 0.4459], ["Pt", "12d", 0.125, 0.6896, 0.5604], ["B", "4a", 0.125, 0.125, 0.125]], "relaxed_in": "AM05", "starting_structure": "a measured one from the Crystallography Open Database"}, "values": {"longitudinal_sound_speed_of_a_polycrystal_in_km/s": null, "shear_sound_speed_of_a_polycrystal_in_km/s": null, "Debye_mean_of_the_sound_speeds_in_km/s": null, "highest_sound_speed_in_any_direction_in_km/s": null, "lowest_sound_speed_in_any_direction_in_km/s": null, "acoustic_impedance_of_a_polycrystal_in_MRayl": null, "Debye_temperature_from_the_elastic_constants_in_K": null, "least_lattice_thermal_conductivity_at_300_K_by_Cahill's_model_in_W/(m_K)": null, "lattice_thermal_conductivity_at_300_K_by_Slack's_formula_in_W/(m_K)": null}, "notes_on_the_results": {"notes": ["Sound, from the elastic constants by VASP's AM05: not settled. Two cells with opposite strains lie on average 7.41 meV per atom lower than they would if their stress were linear in the strain, so the stresses give no reliable elastic constants. That happens where a strain of that size tips the atoms towards another arrangement."]}, "run_times": {"this_calculation": ["The learned potential PET-OMat, finite-difference Hessian to precondition DFT's relaxation, 3 runs (24 atoms): 10 to 11 s each on 4 vCPUs, summing to 31 s.", "VASP, AM05 relaxation in a fixed cell for the elastic constants, 3 runs (24 atoms, 9×9×9 k-mesh): from 4.1 min (2 steps) to 72 min (10 steps) on 32 vCPUs (AMD EPYC), summing to 2.0 h.", "VASP, AM05 single point for the elastic constants (24 atoms, 9×9×9 k-mesh): 2.8 min on 32 vCPUs (AMD EPYC).", "Together these used 67 vCPU-hours."]}}